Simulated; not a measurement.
{"material": "amorphous Al₀.₆Si₀.₄O₁.₇ on GaN", "family": "amorphous insulators on GaN and silicon carbide", "design": {"channel": "GaN", "host": "Al", "guest": "Si", "share": 0.4, "nitrogen": 0}, "what": "one periodic stack of amorphous Al₀.₆Si₀.₄O₁.₇ and GaN(0001), with two interfaces", "formula": "Al28Ga120H18N120O89Si19", "method": "Quenched from the melt with the learned potential PET-MAD, and partly relaxed in r²SCAN with the channel's inner planes held. The barriers use this stack's line-up, HSE06 edges for the channel, and dielectric-dependent PBE0 edges for the vibrating glass. The channel is two mirrored halves, whose backs are capped with hydrogen and face each other across a gap.", "check_against_measurements": {"summary": "Barriers for holes were compared with 18 photoemission values from three groups, mostly of simple oxides on GaN. A change of insulator within one group's values was 0.63 eV off, against 1.03 eV for predicting no change, but among the metal oxides alone it was hardly better than predicting no change. Barriers for electrons failed the same check (1.6 eV off, no better than no change), and oxynitrides, the interface's own dipole and the other properties are unchecked.", "properties": {"barrier for holes": {"bar": "missed, with an error in a change of 0.63 eV, where 0.5 was allowed and predicting no change gives 1.03", "least_change_taken_as_resolved": "0.65 eV"}}, "failed": {"barrier for electrons": "an error in a change of 1.63 eV, against a bar of 0.50 and 1.60 for predicting no change"}}, "known_limit": "Against 12 measured cases on GaN and SiC, ten of this method's conduction edges were within about 0.8 eV, as often high as low. MgO's was about 3 eV too low, and that of an oxide of Al and Ti 1.5 eV too high. So a change in the barrier for electrons between insulators was no better than predicting none.", "caveats": ["By our own rule, a cell is partly crystallised if its cations' strongest Bragg peak is over half a perfect crystal's. Glassy ones have 0.15 to 0.4 of it, and some lie between.", "The hybrid's gaps of these glasses can miss those of real films by about 2 eV either way. Silica's is 9.9 eV against a measured 8.9 (Afanas'ev and Stesmans, 2000), and MgO's barriers on GaN are 2.3 eV for holes and 0.1 for electrons, against a measured 1.2 and 2.8 (Supardan and colleagues, 2019)."], "against_photoemission": "This very pair wasn't compared. In the check's Al₂O₃ on GaN, the insulator's conduction edge over the channel's valence edge is 0.13 eV above the median of 3 series of measurements (whose values span 0.8 eV), and the barrier for holes is within 0.1 eV of the median of 2 series of measurements (whose values span 0.8 eV). In the check's Al₀.₆₄Ti₀.₃₆O₁.₆₈ on GaN, the insulator's conduction edge over the channel's valence edge is 1.55 eV above one group's measured value, and the barrier for holes is 0.66 eV above one group's measured value. This design may miss by another amount.", "quench_ps": 13.8, "partly_crystallised": false, "strongest_bragg_peak_of_the_cations": 0.234, "barriers_ev": {"electrons": 3.601, "holes": 1.386}, "r2scan_gap_at_one_k_point_ev": 1.433, "largest_force_left_ev_angstrom": 0.05, "structure_from_learned_potential": {"lattice_angstrom": [[9.567, 5.524, 0.0], [-9.567, 5.524, 0.0], [0.0, 0.0, 47.018]], "sites_fractional": [["Ga", 0.9994, 0.5003, 0.5961], ["Ga", 0.1676, 0.8386, 0.5948], ["Ga", 0.9968, 0.0051, 0.5937], ["Ga", 0.1788, 0.3534, 0.5949], ["Ga", 0.331, 0.6622, 0.5993], ["Ga", 0.3328, 0.1721, 0.5953], ["Ga", 0.5068, 0.5006, 0.5973], ["Ga", 0.6642, 0.8293, 0.5971], ["Ga", 0.5031, 0.0072, 0.595], ["Ga", 0.6751, 0.3391, 0.5969], ["Ga", 0.8369, 0.6661, 0.5997], ["Ga", 0.8311, 0.1625, 0.5938], ["N", 0.1681, 0.6695, 0.5846], ["N", 0.3342, 0.0054, 0.5822], ["N", 0.1666, 0.1761, 0.583], ["N", 0.3494, 0.51, 0.5808], ["N", 0.4966, 0.8348, 0.5841], ["N", 0.5049, 0.3316, 0.5831], ["N", 0.673, 0.6653, 0.5836], ["N", 0.8285, 0.9937, 0.581], ["N", 0.6684, 0.1704, 0.5823], ["N", 0.8372, 0.5024, 0.5824], ["N", 0.0008, 0.8378, 0.5837], ["N", 0.0009, 0.3338, 0.583], ["Ga", 0.1677, 0.6668, 0.5419], ["Ga", 0.3338, 0.001, 0.5409], ["Ga", 0.1669, 0.1683, 0.5411], ["Ga", 0.3364, 0.5021, 0.5406], ["Ga", 0.4994, 0.8326, 0.5422], ["Ga", 0.5012, 0.3338, 0.5416], ["Ga", 0.6677, 0.666, 0.5423], ["Ga", 0.8319, 0.9981, 0.5403], ["Ga", 0.6665, 0.1676, 0.541], ["Ga", 0.8336, 0.5006, 0.5414], ["Ga", 0.9988, 0.8325, 0.5416], ["Ga", 0.0002, 0.3335, 0.5412], ["N", 0.0, 0.5, 0.5279], ["N", 0.1667, 0.8333, 0.5279], ["N", 0.0, 0.0, 0.5279], ["N", 0.1667, 0.3333, 0.5279], ["N", 0.3333, 0.6667, 0.5279], ["N", 0.3333, 0.1667, 0.5279], ["N", 0.5, 0.5, 0.5279], ["N", 0.6667, 0.8333, 0.5279], ["N", 0.5, 0.0, 0.5279], ["N", 0.6667, 0.3333, 0.5279], ["N", 0.8333, 0.6667, 0.5279], ["N", 0.8333, 0.1667, 0.5279], ["Ga", 0.0, 0.5, 0.4863], ["Ga", 0.1667, 0.8333, 0.4863], ["Ga", 0.0, 0.0, 0.4863], ["Ga", 0.1667, 0.3333, 0.4863], ["Ga", 0.3333, 0.6667, 0.4863], ["Ga", 0.3333, 0.1667, 0.4863], ["Ga", 0.5, 0.5, 0.4863], ["Ga", 0.6667, 0.8333, 0.4863], ["Ga", 0.5, 0.0, 0.4863], ["Ga", 0.6667, 0.3333, 0.4863], ["Ga", 0.8333, 0.6667, 0.4863], ["Ga", 0.8333, 0.1667, 0.4863], ["N", 0.1667, 0.6667, 0.4726], ["N", 0.3333, 1.0, 0.4726], ["N", 0.1667, 0.1667, 0.4726], ["N", 0.3333, 0.5, 0.4726], ["N", 0.5, 0.8333, 0.4726], ["N", 0.5, 0.3333, 0.4726], ["N", 0.6667, 0.6667, 0.4726], ["N", 0.8333, 1.0, 0.4726], ["N", 0.6667, 0.1667, 0.4726], ["N", 0.8333, 0.5, 0.4726], ["N", 0.0, 0.8333, 0.4726], ["N", 1.0, 0.3333, 0.4726], ["Ga", 0.1667, 0.6667, 0.431], ["Ga", 0.3333, 1.0, 0.431], ["Ga", 0.1667, 0.1667, 0.431], ["Ga", 0.3333, 0.5, 0.431], ["Ga", 0.5, 0.8333, 0.431], ["Ga", 0.5, 0.3333, 0.431], ["Ga", 0.6667, 0.6667, 0.431], ["Ga", 0.8333, 1.0, 0.431], ["Ga", 0.6667, 0.1667, 0.431], ["Ga", 0.8333, 0.5, 0.431], ["Ga", 0.0, 0.8333, 0.431], ["Ga", 1.0, 0.3333, 0.431], ["N", 0.0, 0.5, 0.4174], ["N", 0.1667, 0.8333, 0.4174], ["N", 0.0, 0.0, 0.4174], ["N", 0.1667, 0.3333, 0.4174], ["N", 0.3333, 0.6667, 0.4174], ["N", 0.3333, 0.1667, 0.4174], ["N", 0.5, 0.5, 0.4174], ["N", 0.6667, 0.8333, 0.4174], ["N", 0.5, 0.0, 0.4174], ["N", 0.6667, 0.3333, 0.4174], ["N", 0.8333, 0.6667, 0.4174], ["N", 0.8333, 0.1667, 0.4174], ["Ga", 0.0, 0.5, 0.3758], ["Ga", 0.1667, 0.8333, 0.3758], ["Ga", 0.0, 0.0, 0.3758], ["Ga", 0.1667, 0.3333, 0.3758], ["Ga", 0.3333, 0.6667, 0.3758], ["Ga", 0.3333, 0.1667, 0.3758], ["Ga", 0.5, 0.5, 0.3758], ["Ga", 0.6667, 0.8333, 0.3758], ["Ga", 0.5, 0.0, 0.3758], ["Ga", 0.6667, 0.3333, 0.3758], ["Ga", 0.8333, 0.6667, 0.3758], ["Ga", 0.8333, 0.1667, 0.3758], ["N", 0.1667, 0.6667, 0.3622], ["N", 0.3333, 1.0, 0.3622], ["N", 0.1667, 0.1667, 0.3622], ["N", 0.3333, 0.5, 0.3622], ["N", 0.5, 0.8333, 0.3622], ["N", 0.5, 0.3333, 0.3622], ["N", 0.6667, 0.6667, 0.3622], ["N", 0.8333, 1.0, 0.3622], ["N", 0.6667, 0.1667, 0.3622], ["N", 0.8333, 0.5, 0.3622], ["N", 0.0, 0.8333, 0.3622], ["N", 1.0, 0.3333, 0.3622], ["H", 0.3333, 1.0, 0.3405], ["H", 0.1667, 0.1667, 0.3405], ["H", 0.3333, 0.5, 0.3405], ["H", 0.5, 0.8333, 0.3405], ["H", 0.6667, 0.6667, 0.3405], ["H", 0.6667, 0.1667, 0.3405], ["H", 0.8333, 0.5, 0.3405], ["H", 0.0, 0.8333, 0.3405], ["H", 1.0, 0.3333, 0.3405], ["Ga", 0.0042, 0.5086, 0.9974], ["Ga", 0.164, 0.8325, 0.0003], ["Ga", 0.0032, 0.0052, 0.002], ["Ga", 0.1724, 0.3439, 0.9971], ["Ga", 0.3316, 0.674, 0.9996], ["Ga", 0.3307, 0.1702, 0.0002], ["Ga", 0.4889, 0.4963, 0.9996], ["Ga", 0.6707, 0.8361, 0.0012], ["Ga", 0.501, 0.001, 0.0052], ["Ga", 0.6723, 0.3411, 0.9974], ["Ga", 0.831, 0.6664, 0.0001], ["Ga", 0.8426, 0.1758, 0.0055], ["N", 0.1684, 0.6737, 0.0146], ["N", 0.3346, 0.0034, 0.0129], ["N", 0.1678, 0.173, 0.0137], ["N", 0.3292, 0.5089, 0.0145], ["N", 0.5051, 0.8377, 0.0139], ["N", 0.502, 0.3323, 0.0126], ["N", 0.6598, 0.663, 0.0135], ["N", 0.8382, 0.0065, 0.0146], ["N", 0.6692, 0.1698, 0.0123], ["N", 0.8353, 0.5034, 0.0131], ["N", 0.9997, 0.8361, 0.0143], ["N", 0.002, 0.3436, 0.0143], ["Ga", 0.1666, 0.6668, 0.0552], ["Ga", 0.3318, 0.0001, 0.0556], ["Ga", 0.1669, 0.1686, 0.0552], ["Ga", 0.3323, 0.5009, 0.0551], ["Ga", 0.4999, 0.8317, 0.0559], ["Ga", 0.5009, 0.3336, 0.0545], ["Ga", 0.6653, 0.6648, 0.055], ["Ga", 0.8342, 0.0001, 0.0564], ["Ga", 0.6674, 0.1688, 0.0558], ["Ga", 0.8347, 0.5007, 0.0544], ["Ga", 0.9998, 0.8328, 0.0555], ["Ga", 0.0028, 0.3372, 0.0554], ["N", 0.0, 0.5, 0.0688], ["N", 0.1667, 0.8333, 0.0688], ["N", 0.0, 0.0, 0.0688], ["N", 0.1667, 0.3333, 0.0688], ["N", 0.3333, 0.6667, 0.0688], ["N", 0.3333, 0.1667, 0.0688], ["N", 0.5, 0.5, 0.0688], ["N", 0.6667, 0.8333, 0.0688], ["N", 0.5, 0.0, 0.0688], ["N", 0.6667, 0.3333, 0.0688], ["N", 0.8333, 0.6667, 0.0688], ["N", 0.8333, 0.1667, 0.0688], ["Ga", 0.0, 0.5, 0.1105], ["Ga", 0.1667, 0.8333, 0.1105], ["Ga", 0.0, 0.0, 0.1105], ["Ga", 0.1667, 0.3333, 0.1105], ["Ga", 0.3333, 0.6667, 0.1105], ["Ga", 0.3333, 0.1667, 0.1105], ["Ga", 0.5, 0.5, 0.1105], ["Ga", 0.6667, 0.8333, 0.1105], ["Ga", 0.5, 0.0, 0.1105], ["Ga", 0.6667, 0.3333, 0.1105], ["Ga", 0.8333, 0.6667, 0.1105], ["Ga", 0.8333, 0.1667, 0.1105], ["N", 0.1667, 0.6667, 0.1241], ["N", 0.3333, 1.0, 0.1241], ["N", 0.1667, 0.1667, 0.1241], ["N", 0.3333, 0.5, 0.1241], ["N", 0.5, 0.8333, 0.1241], ["N", 0.5, 0.3333, 0.1241], ["N", 0.6667, 0.6667, 0.1241], ["N", 0.8333, 1.0, 0.1241], ["N", 0.6667, 0.1667, 0.1241], ["N", 0.8333, 0.5, 0.1241], ["N", 0.0, 0.8333, 0.1241], ["N", 1.0, 0.3333, 0.1241], ["Ga", 0.1667, 0.6667, 0.1657], ["Ga", 0.3333, 1.0, 0.1657], ["Ga", 0.1667, 0.1667, 0.1657], ["Ga", 0.3333, 0.5, 0.1657], ["Ga", 0.5, 0.8333, 0.1657], ["Ga", 0.5, 0.3333, 0.1657], ["Ga", 0.6667, 0.6667, 0.1657], ["Ga", 0.8333, 1.0, 0.1657], ["Ga", 0.6667, 0.1667, 0.1657], ["Ga", 0.8333, 0.5, 0.1657], ["Ga", 0.0, 0.8333, 0.1657], ["Ga", 1.0, 0.3333, 0.1657], ["N", 0.0, 0.5, 0.1793], ["N", 0.1667, 0.8333, 0.1793], ["N", 0.0, 0.0, 0.1793], ["N", 0.1667, 0.3333, 0.1793], ["N", 0.3333, 0.6667, 0.1793], ["N", 0.3333, 0.1667, 0.1793], ["N", 0.5, 0.5, 0.1793], ["N", 0.6667, 0.8333, 0.1793], ["N", 0.5, 0.0, 0.1793], ["N", 0.6667, 0.3333, 0.1793], ["N", 0.8333, 0.6667, 0.1793], ["N", 0.8333, 0.1667, 0.1793], ["Ga", 0.0, 0.5, 0.221], ["Ga", 0.1667, 0.8333, 0.221], ["Ga", 0.0, 0.0, 0.221], ["Ga", 0.1667, 0.3333, 0.221], ["Ga", 0.3333, 0.6667, 0.221], ["Ga", 0.3333, 0.1667, 0.221], ["Ga", 0.5, 0.5, 0.221], ["Ga", 0.6667, 0.8333, 0.221], ["Ga", 0.5, 0.0, 0.221], ["Ga", 0.6667, 0.3333, 0.221], ["Ga", 0.8333, 0.6667, 0.221], ["Ga", 0.8333, 0.1667, 0.221], ["N", 0.1667, 0.6667, 0.2346], ["N", 0.3333, 1.0, 0.2346], ["N", 0.1667, 0.1667, 0.2346], ["N", 0.3333, 0.5, 0.2346], ["N", 0.5, 0.8333, 0.2346], ["N", 0.5, 0.3333, 0.2346], ["N", 0.6667, 0.6667, 0.2346], ["N", 0.8333, 1.0, 0.2346], ["N", 0.6667, 0.1667, 0.2346], ["N", 0.8333, 0.5, 0.2346], ["N", 0.0, 0.8333, 0.2346], ["N", 1.0, 0.3333, 0.2346], ["H", 0.3333, 1.0, 0.2563], ["H", 0.1667, 0.1667, 0.2563], ["H", 0.3333, 0.5, 0.2563], ["H", 0.5, 0.8333, 0.2563], ["H", 0.6667, 0.6667, 0.2563], ["H", 0.6667, 0.1667, 0.2563], ["H", 0.8333, 0.5, 0.2563], ["H", 0.0, 0.8333, 0.2563], ["H", 1.0, 0.3333, 0.2563], ["O", 0.7471, 0.0746, 0.7288], ["O", 0.8026, 0.479, 0.8505], ["Al", 0.4307, 0.9891, 0.8523], ["Si", 0.4354, 0.9074, 0.7895], ["O", 0.264, 0.8752, 0.8648], ["O", 0.9964, 0.0207, 0.635], ["O", 0.2815, 0.4309, 0.7301], ["O", 0.0449, 0.2694, 0.6485], ["Si", 0.4341, 0.5826, 0.8069], ["O", 0.4553, 0.9122, 0.8231], ["O", 0.1042, 0.7423, 0.7169], ["Si", 0.6877, 0.4468, 0.8769], ["O", 0.1382, 0.9895, 0.9138], ["O", 0.6645, 0.3551, 0.7867], ["O", 0.8947, 0.4985, 0.6899], ["O", 0.4586, 0.6455, 0.6882], ["O", 0.7967, 0.7508, 0.8354], ["O", 0.1212, 0.9899, 0.6849], ["O", 0.7322, 0.1605, 0.8044], ["O", 0.8677, 0.0125, 0.7763], ["Al", 0.121, 0.8845, 0.881], ["O", 0.1396, 0.7324, 0.9074], ["Al", 0.3024, 0.477, 0.6945], ["O", 0.7086, 0.3511, 0.9599], ["Al", 0.8192, 0.661, 0.7595], ["O", 0.379, 0.258, 0.759], ["O", 0.3355, 0.9303, 0.6821], ["Si", 0.5149, 0.7711, 0.7138], ["O", 0.0928, 0.5316, 0.8556], ["O", 0.482, 0.4473, 0.6344], ["O", 0.0423, 0.5541, 0.9611], ["O", 0.545, 0.6366, 0.9226], ["Si", 0.9206, 0.1075, 0.6496], ["Si", 0.8301, 0.832, 0.9501], ["O", 0.9879, 0.3441, 0.9114], ["O", 0.0945, 0.3027, 0.9629], ["O", 0.5099, 0.8631, 0.9181], ["O", 0.3236, 0.1697, 0.8783], ["O", 0.4807, 0.1617, 0.8356], ["O", 0.28, 0.8055, 0.7784], ["O", 0.2971, 0.2467, 0.8276], ["O", 0.4933, 0.2614, 0.6711], ["O", 0.0206, 0.1855, 0.8222], ["O", 0.8811, 0.5291, 0.7523], ["Al", 0.8456, 0.1016, 0.8075], ["Al", 0.5403, 0.4142, 0.7716], ["O", 0.6426, 0.7768, 0.8743], ["O", 0.997, 0.4827, 0.6369], ["Al", 0.5993, 0.2024, 0.6581], ["O", 0.2732, 0.134, 0.9603], ["O", 0.4984, 0.3133, 0.927], ["Al", 0.3038, 0.0702, 0.767], ["O", 0.179, 0.3425, 0.7778], ["Si", 0.1062, 0.4373, 0.6506], ["Al", 0.2362, 0.5084, 0.7597], ["Si", 0.5989, 0.0215, 0.9083], ["O", 0.5537, 0.0449, 0.8778], ["Al", 0.2405, 0.7694, 0.7425], ["Si", 0.1496, 0.9821, 0.9479], ["O", 0.2898, 0.1739, 0.6351], ["Al", 0.1443, 0.6855, 0.8713], ["O", 0.1656, 0.498, 0.6812], ["Al", 0.8767, 0.6558, 0.8358], ["O", 0.3809, 0.7663, 0.7258], ["O", 0.4862, 0.0442, 0.6353], ["O", 0.0825, 0.1162, 0.7385], ["O", 0.1698, 0.8578, 0.9605], ["Al", 0.1379, 0.3833, 0.9296], ["Al", 0.3551, 0.3073, 0.9405], ["Si", 0.3449, 0.9065, 0.6498], ["Al", 0.7073, 0.9461, 0.7542], ["O", 0.3696, 0.7753, 0.6412], ["O", 0.7971, 0.0977, 0.6302], ["Al", 0.9304, 0.4158, 0.8433], ["O", 0.8602, 0.2562, 0.8603], ["O", 0.4503, 0.0699, 0.7831], ["Si", 0.406, 0.2479, 0.85], ["Al", 0.1455, 0.016, 0.6501], ["O", 0.0059, 0.1553, 0.882], ["Al", 0.2004, 0.3209, 0.815], ["O", 0.715, 0.3449, 0.636], ["O", 0.8582, 0.6202, 0.7973], ["O", 0.3459, 0.731, 0.9623], ["O", 0.3884, 0.425, 0.9673], ["O", 0.0738, 0.9966, 0.8634], ["O", 0.7937, 0.973, 0.8363], ["Al", 0.1984, 0.9177, 0.7043], ["Si", 0.6743, 0.7039, 0.901], ["O", 0.6415, 0.7949, 0.733], ["Si", 0.4018, 0.3166, 0.6556], ["O", 0.5686, 0.918, 0.7744], ["O", 0.0117, 0.7298, 0.8604], ["Al", 0.2284, 0.2714, 0.7488], ["O", 0.5772, 0.1201, 0.9318], ["O", 0.8681, 0.6444, 0.6363], ["O", 0.7205, 0.8702, 0.964], ["O", 0.6957, 0.1678, 0.6812], ["O", 0.5009, 0.4849, 0.8], ["O", 0.2975, 0.4934, 0.8265], ["Si", 0.6255, 0.2858, 0.9305], ["Al", 0.5936, 0.1867, 0.8049], ["Si", 0.0065, 0.9958, 0.7625], ["O", 0.1383, 0.0249, 0.7827], ["O", 0.6514, 0.5486, 0.7501], ["O", 0.2011, 0.8928, 0.6343], ["O", 0.7221, 0.5952, 0.8901], ["O", 0.8183, 0.8282, 0.9161], ["O", 0.8614, 0.0545, 0.6809], ["Al", 0.9709, 0.0583, 0.85], ["O", 0.9968, 0.9661, 0.9602], ["Al", 0.1629, 0.1434, 0.8916], ["O", 0.7684, 0.0854, 0.9063], ["Si", 0.8987, 0.2173, 0.8907], ["Si", 0.6878, 0.8004, 0.8413], ["Al", 0.1742, 0.6691, 0.9392], ["Si", 0.8398, 0.47, 0.7855], ["Si", 0.7291, 0.0589, 0.6956], ["O", 0.8245, 0.6941, 0.9623], ["O", 0.2519, 0.5663, 0.9231], ["O", 0.2263, 0.4916, 0.6257], ["O", 0.2251, 0.2883, 0.9162], ["Al", 0.9938, 0.5603, 0.7206], ["O", 0.3084, 0.344, 0.6774], ["O", 0.5885, 0.8966, 0.6873], ["O", 0.542, 0.3929, 0.8601], ["Al", 0.4299, 0.6963, 0.9316], ["O", 0.9203, 0.8351, 0.7523], ["O", 0.1305, 0.565, 0.7438], ["O", 0.2803, 0.9669, 0.7373], ["Al", 0.8585, 0.5033, 0.6545], ["O", 0.3839, 0.6234, 0.7779], ["O", 0.7122, 0.3545, 0.9005], ["O", 0.5549, 0.7286, 0.8212], ["O", 0.6269, 0.778, 0.6337], ["Al", 0.5142, 0.7683, 0.6585], ["O", 0.929, 0.4282, 0.8052]]}, "structure_after_r2scan": {"lattice_angstrom": [[9.567, 5.524, 0.0], [-9.567, 5.524, 0.0], [0.0, 0.0, 47.018]], "sites_fractional": [["Ga", 0.9983, 0.497, 0.5966], ["Ga", 0.1667, 0.8352, 0.595], ["Ga", 0.9959, 0.0022, 0.5942], ["Ga", 0.1773, 0.3503, 0.5951], ["Ga", 0.3303, 0.6599, 0.5996], ["Ga", 0.3316, 0.1689, 0.5956], ["Ga", 0.5052, 0.4975, 0.5979], ["Ga", 0.6619, 0.8255, 0.5976], ["Ga", 0.5015, 0.0039, 0.5955], ["Ga", 0.6736, 0.3352, 0.5973], ["Ga", 0.8353, 0.6622, 0.6], ["Ga", 0.8294, 0.1585, 0.5943], ["N", 0.1671, 0.6662, 0.5846], ["N", 0.3333, 0.0027, 0.5823], ["N", 0.1658, 0.1734, 0.5832], ["N", 0.3482, 0.5079, 0.5812], ["N", 0.4958, 0.8328, 0.5842], ["N", 0.5036, 0.3288, 0.5833], ["N", 0.6716, 0.662, 0.5838], ["N", 0.8277, 0.9902, 0.5812], ["N", 0.6671, 0.1669, 0.5826], ["N", 0.8362, 0.4989, 0.5826], ["N", 0.9999, 0.8349, 0.584], ["N", 0.9991, 0.3304, 0.5831], ["Ga", 0.1675, 0.6662, 0.5421], ["Ga", 0.3338, 0.0008, 0.5411], ["Ga", 0.1668, 0.1682, 0.5413], ["Ga", 0.3366, 0.5021, 0.5409], ["Ga", 0.4994, 0.8326, 0.5423], ["Ga", 0.5011, 0.3335, 0.5418], ["Ga", 0.6675, 0.6655, 0.5425], ["Ga", 0.8317, 0.9977, 0.5406], ["Ga", 0.6663, 0.1673, 0.5412], ["Ga", 0.8334, 0.5002, 0.5417], ["Ga", 0.9985, 0.8322, 0.5419], ["Ga", 0.9998, 0.3331, 0.5414], ["N", 0.0, 0.5, 0.5279], ["N", 0.1667, 0.8333, 0.5279], ["N", 0.0, 0.0, 0.5279], ["N", 0.1667, 0.3333, 0.5279], ["N", 0.3333, 0.6667, 0.5279], ["N", 0.3333, 0.1667, 0.5279], ["N", 0.5, 0.5, 0.5279], ["N", 0.6667, 0.8333, 0.5279], ["N", 0.5, 0.0, 0.5279], ["N", 0.6667, 0.3333, 0.5279], ["N", 0.8333, 0.6667, 0.5279], ["N", 0.8333, 0.1667, 0.5279], ["Ga", 0.0, 0.5, 0.4863], ["Ga", 0.1667, 0.8333, 0.4863], ["Ga", 0.0, 0.0, 0.4863], ["Ga", 0.1667, 0.3333, 0.4863], ["Ga", 0.3333, 0.6667, 0.4863], ["Ga", 0.3333, 0.1667, 0.4863], ["Ga", 0.5, 0.5, 0.4863], ["Ga", 0.6667, 0.8333, 0.4863], ["Ga", 0.5, 0.0, 0.4863], ["Ga", 0.6667, 0.3333, 0.4863], ["Ga", 0.8333, 0.6667, 0.4863], ["Ga", 0.8333, 0.1667, 0.4863], ["N", 0.1667, 0.6667, 0.4726], ["N", 0.3333, 1.0, 0.4726], ["N", 0.1667, 0.1667, 0.4726], ["N", 0.3333, 0.5, 0.4726], ["N", 0.5, 0.8333, 0.4726], ["N", 0.5, 0.3333, 0.4726], ["N", 0.6667, 0.6667, 0.4726], ["N", 0.8333, 1.0, 0.4726], ["N", 0.6667, 0.1667, 0.4726], ["N", 0.8333, 0.5, 0.4726], ["N", 0.0, 0.8333, 0.4726], ["N", 1.0, 0.3333, 0.4726], ["Ga", 0.1667, 0.6667, 0.431], ["Ga", 0.3333, 1.0, 0.431], ["Ga", 0.1667, 0.1667, 0.431], ["Ga", 0.3333, 0.5, 0.431], ["Ga", 0.5, 0.8333, 0.431], ["Ga", 0.5, 0.3333, 0.431], ["Ga", 0.6667, 0.6667, 0.431], ["Ga", 0.8333, 1.0, 0.431], ["Ga", 0.6667, 0.1667, 0.431], ["Ga", 0.8333, 0.5, 0.431], ["Ga", 0.0, 0.8333, 0.431], ["Ga", 1.0, 0.3333, 0.431], ["N", 0.0, 0.5, 0.4174], ["N", 0.1667, 0.8333, 0.4174], ["N", 0.0, 0.0, 0.4174], ["N", 0.1667, 0.3333, 0.4174], ["N", 0.3333, 0.6667, 0.4174], ["N", 0.3333, 0.1667, 0.4174], ["N", 0.5, 0.5, 0.4174], ["N", 0.6667, 0.8333, 0.4174], ["N", 0.5, 0.0, 0.4174], ["N", 0.6667, 0.3333, 0.4174], ["N", 0.8333, 0.6667, 0.4174], ["N", 0.8333, 0.1667, 0.4174], ["Ga", 0.0, 0.5, 0.3758], ["Ga", 0.1667, 0.8333, 0.3758], ["Ga", 0.0, 0.0, 0.3758], ["Ga", 0.1667, 0.3333, 0.3758], ["Ga", 0.3333, 0.6667, 0.3758], ["Ga", 0.3333, 0.1667, 0.3758], ["Ga", 0.5, 0.5, 0.3758], ["Ga", 0.6667, 0.8333, 0.3758], ["Ga", 0.5, 0.0, 0.3758], ["Ga", 0.6667, 0.3333, 0.3758], ["Ga", 0.8333, 0.6667, 0.3758], ["Ga", 0.8333, 0.1667, 0.3758], ["N", 0.1667, 0.6667, 0.3622], ["N", 0.3333, 1.0, 0.3622], ["N", 0.1667, 0.1667, 0.3622], ["N", 0.3333, 0.5, 0.3622], ["N", 0.5, 0.8333, 0.3622], ["N", 0.5, 0.3333, 0.3622], ["N", 0.6667, 0.6667, 0.3622], ["N", 0.8333, 1.0, 0.3622], ["N", 0.6667, 0.1667, 0.3622], ["N", 0.8333, 0.5, 0.3622], ["N", 0.0, 0.8333, 0.3622], ["N", 1.0, 0.3333, 0.3622], ["H", 0.3333, 1.0, 0.3405], ["H", 0.1667, 0.1667, 0.3405], ["H", 0.3333, 0.5, 0.3405], ["H", 0.5, 0.8333, 0.3405], ["H", 0.6667, 0.6667, 0.3405], ["H", 0.6667, 0.1667, 0.3405], ["H", 0.8333, 0.5, 0.3405], ["H", 0.0, 0.8333, 0.3405], ["H", 1.0, 0.3333, 0.3405], ["Ga", 0.0024, 0.5052, 0.9983], ["Ga", 0.163, 0.8302, 0.0005], ["Ga", 0.001, 0.0025, 0.0015], ["Ga", 0.1736, 0.3405, 0.9962], ["Ga", 0.3294, 0.6718, 0.9996], ["Ga", 0.3289, 0.1681, 0.9998], ["Ga", 0.4849, 0.4913, 0.9996], ["Ga", 0.6687, 0.8341, 0.0011], ["Ga", 0.5022, 0.0018, 0.0044], ["Ga", 0.6719, 0.3385, 0.9976], ["Ga", 0.8291, 0.6641, 0.0002], ["Ga", 0.8477, 0.1771, 0.0032], ["N", 0.1671, 0.672, 0.0148], ["N", 0.3342, 0.0019, 0.0127], ["N", 0.166, 0.1695, 0.0136], ["N", 0.3286, 0.5079, 0.0145], ["N", 0.5033, 0.8366, 0.0136], ["N", 0.501, 0.3297, 0.0127], ["N", 0.6572, 0.6603, 0.0134], ["N", 0.8371, 0.0052, 0.0142], ["N", 0.6718, 0.1687, 0.0122], ["N", 0.8335, 0.5016, 0.0134], ["N", 0.9984, 0.8344, 0.0142], ["N", 0.0038, 0.3431, 0.0147], ["Ga", 0.1664, 0.6665, 0.0553], ["Ga", 0.332, 0.0001, 0.0553], ["Ga", 0.1665, 0.1683, 0.0549], ["Ga", 0.3318, 0.5006, 0.055], ["Ga", 0.4996, 0.8318, 0.0555], ["Ga", 0.5007, 0.3332, 0.0545], ["Ga", 0.6648, 0.6644, 0.0548], ["Ga", 0.8343, 0.0008, 0.0559], ["Ga", 0.6683, 0.1686, 0.0553], ["Ga", 0.8343, 0.5004, 0.0545], ["Ga", 0.9995, 0.8328, 0.0553], ["Ga", 0.0023, 0.3364, 0.0553], ["N", 0.0, 0.5, 0.0688], ["N", 0.1667, 0.8333, 0.0688], ["N", 0.0, 0.0, 0.0688], ["N", 0.1667, 0.3333, 0.0688], ["N", 0.3333, 0.6667, 0.0688], ["N", 0.3333, 0.1667, 0.0688], ["N", 0.5, 0.5, 0.0688], ["N", 0.6667, 0.8333, 0.0688], ["N", 0.5, 0.0, 0.0688], ["N", 0.6667, 0.3333, 0.0688], ["N", 0.8333, 0.6667, 0.0688], ["N", 0.8333, 0.1667, 0.0688], ["Ga", 0.0, 0.5, 0.1105], ["Ga", 0.1667, 0.8333, 0.1105], ["Ga", 0.0, 0.0, 0.1105], ["Ga", 0.1667, 0.3333, 0.1105], ["Ga", 0.3333, 0.6667, 0.1105], ["Ga", 0.3333, 0.1667, 0.1105], ["Ga", 0.5, 0.5, 0.1105], ["Ga", 0.6667, 0.8333, 0.1105], ["Ga", 0.5, 0.0, 0.1105], ["Ga", 0.6667, 0.3333, 0.1105], ["Ga", 0.8333, 0.6667, 0.1105], ["Ga", 0.8333, 0.1667, 0.1105], ["N", 0.1667, 0.6667, 0.1241], ["N", 0.3333, 1.0, 0.1241], ["N", 0.1667, 0.1667, 0.1241], ["N", 0.3333, 0.5, 0.1241], ["N", 0.5, 0.8333, 0.1241], ["N", 0.5, 0.3333, 0.1241], ["N", 0.6667, 0.6667, 0.1241], ["N", 0.8333, 1.0, 0.1241], ["N", 0.6667, 0.1667, 0.1241], ["N", 0.8333, 0.5, 0.1241], ["N", 0.0, 0.8333, 0.1241], ["N", 1.0, 0.3333, 0.1241], ["Ga", 0.1667, 0.6667, 0.1657], ["Ga", 0.3333, 1.0, 0.1657], ["Ga", 0.1667, 0.1667, 0.1657], ["Ga", 0.3333, 0.5, 0.1657], ["Ga", 0.5, 0.8333, 0.1657], ["Ga", 0.5, 0.3333, 0.1657], ["Ga", 0.6667, 0.6667, 0.1657], ["Ga", 0.8333, 1.0, 0.1657], ["Ga", 0.6667, 0.1667, 0.1657], ["Ga", 0.8333, 0.5, 0.1657], ["Ga", 0.0, 0.8333, 0.1657], ["Ga", 1.0, 0.3333, 0.1657], ["N", 0.0, 0.5, 0.1793], ["N", 0.1667, 0.8333, 0.1793], ["N", 0.0, 0.0, 0.1793], ["N", 0.1667, 0.3333, 0.1793], ["N", 0.3333, 0.6667, 0.1793], ["N", 0.3333, 0.1667, 0.1793], ["N", 0.5, 0.5, 0.1793], ["N", 0.6667, 0.8333, 0.1793], ["N", 0.5, 0.0, 0.1793], ["N", 0.6667, 0.3333, 0.1793], ["N", 0.8333, 0.6667, 0.1793], ["N", 0.8333, 0.1667, 0.1793], ["Ga", 0.0, 0.5, 0.221], ["Ga", 0.1667, 0.8333, 0.221], ["Ga", 0.0, 0.0, 0.221], ["Ga", 0.1667, 0.3333, 0.221], ["Ga", 0.3333, 0.6667, 0.221], ["Ga", 0.3333, 0.1667, 0.221], ["Ga", 0.5, 0.5, 0.221], ["Ga", 0.6667, 0.8333, 0.221], ["Ga", 0.5, 0.0, 0.221], ["Ga", 0.6667, 0.3333, 0.221], ["Ga", 0.8333, 0.6667, 0.221], ["Ga", 0.8333, 0.1667, 0.221], ["N", 0.1667, 0.6667, 0.2346], ["N", 0.3333, 1.0, 0.2346], ["N", 0.1667, 0.1667, 0.2346], ["N", 0.3333, 0.5, 0.2346], ["N", 0.5, 0.8333, 0.2346], ["N", 0.5, 0.3333, 0.2346], ["N", 0.6667, 0.6667, 0.2346], ["N", 0.8333, 1.0, 0.2346], ["N", 0.6667, 0.1667, 0.2346], ["N", 0.8333, 0.5, 0.2346], ["N", 0.0, 0.8333, 0.2346], ["N", 1.0, 0.3333, 0.2346], ["H", 0.3333, 1.0, 0.2563], ["H", 0.1667, 0.1667, 0.2563], ["H", 0.3333, 0.5, 0.2563], ["H", 0.5, 0.8333, 0.2563], ["H", 0.6667, 0.6667, 0.2563], ["H", 0.6667, 0.1667, 0.2563], ["H", 0.8333, 0.5, 0.2563], ["H", 0.0, 0.8333, 0.2563], ["H", 1.0, 0.3333, 0.2563], ["O", 0.7361, 0.0542, 0.7295], ["O", 0.7877, 0.4595, 0.8512], ["Al", 0.4158, 0.9701, 0.8531], ["Si", 0.4207, 0.8855, 0.7907], ["O", 0.2499, 0.854, 0.8656], ["O", 0.9933, 0.0142, 0.6356], ["O", 0.263, 0.4062, 0.7307], ["O", 0.0362, 0.2608, 0.6487], ["Si", 0.417, 0.5564, 0.8075], ["O", 0.4418, 0.8918, 0.8243], ["O", 0.0937, 0.7232, 0.7168], ["Si", 0.6724, 0.4277, 0.8773], ["O", 0.1283, 0.9723, 0.914], ["O", 0.6483, 0.3323, 0.7871], ["O", 0.8837, 0.4805, 0.6902], ["O", 0.4477, 0.6283, 0.6887], ["O", 0.7766, 0.7249, 0.837], ["O", 0.1171, 0.977, 0.6855], ["O", 0.7184, 0.1398, 0.8052], ["O", 0.8512, 0.9879, 0.7773], ["Al", 0.105, 0.8614, 0.8817], ["O", 0.1178, 0.7128, 0.9074], ["Al", 0.2911, 0.4598, 0.6955], ["O", 0.7016, 0.3406, 0.9601], ["Al", 0.7995, 0.6367, 0.7597], ["O", 0.3602, 0.2341, 0.7599], ["O", 0.3287, 0.9161, 0.6826], ["Si", 0.503, 0.7534, 0.7143], ["O", 0.0764, 0.5082, 0.8567], ["O", 0.477, 0.4386, 0.6347], ["O", 0.0299, 0.5406, 0.9616], ["O", 0.5305, 0.6203, 0.9245], ["Si", 0.9144, 0.0985, 0.6501], ["Si", 0.8215, 0.8223, 0.9498], ["O", 0.967, 0.3205, 0.9124], ["O", 0.0737, 0.2868, 0.964], ["O", 0.4904, 0.8456, 0.9177], ["O", 0.3099, 0.1565, 0.8787], ["O", 0.4677, 0.1427, 0.8362], ["O", 0.2656, 0.7821, 0.7794], ["O", 0.2829, 0.2217, 0.827], ["O", 0.4904, 0.2544, 0.6716], ["O", 0.0034, 0.1594, 0.8232], ["O", 0.866, 0.5081, 0.7527], ["Al", 0.8283, 0.0767, 0.8085], ["Al", 0.5231, 0.3901, 0.7719], ["O", 0.6202, 0.7508, 0.8752], ["O", 0.9944, 0.4781, 0.6372], ["Al", 0.5955, 0.1938, 0.6588], ["O", 0.2623, 0.1185, 0.9606], ["O", 0.4879, 0.3003, 0.929], ["Al", 0.2878, 0.0471, 0.7681], ["O", 0.1587, 0.3166, 0.7783], ["Si", 0.1011, 0.4291, 0.6509], ["Al", 0.2176, 0.4833, 0.7604], ["Si", 0.5824, 0.0056, 0.909], ["O", 0.536, 0.0347, 0.8792], ["Al", 0.2276, 0.7486, 0.7433], ["Si", 0.1398, 0.9675, 0.948], ["O", 0.2872, 0.1647, 0.6354], ["Al", 0.1274, 0.6641, 0.8713], ["O", 0.1584, 0.4858, 0.6817], ["Al", 0.861, 0.6346, 0.8357], ["O", 0.3687, 0.749, 0.7259], ["O", 0.4818, 0.0358, 0.6359], ["O", 0.0633, 0.0912, 0.7392], ["O", 0.1603, 0.8438, 0.9608], ["Al", 0.1187, 0.3636, 0.93], ["Al", 0.3404, 0.29, 0.9407], ["Si", 0.3407, 0.8972, 0.6502], ["Al", 0.6925, 0.9254, 0.7551], ["O", 0.3641, 0.7654, 0.6412], ["O", 0.7911, 0.0873, 0.6304], ["Al", 0.9141, 0.3943, 0.844], ["O", 0.843, 0.2344, 0.8609], ["O", 0.4344, 0.0471, 0.7842], ["Si", 0.3922, 0.2291, 0.8501], ["Al", 0.1422, 0.0078, 0.6509], ["O", 0.9886, 0.133, 0.8828], ["Al", 0.1825, 0.2933, 0.8153], ["O", 0.7115, 0.3355, 0.6364], ["O", 0.838, 0.5978, 0.7975], ["O", 0.3326, 0.7137, 0.9619], ["O", 0.3657, 0.398, 0.9696], ["O", 0.0584, 0.9749, 0.8645], ["O", 0.7754, 0.948, 0.8374], ["Al", 0.1893, 0.8994, 0.7049], ["Si", 0.6578, 0.6834, 0.902], ["O", 0.6278, 0.7745, 0.7338], ["Si", 0.3976, 0.3076, 0.656], ["O", 0.5539, 0.8958, 0.7754], ["O", 0.9977, 0.71, 0.8597], ["Al", 0.2092, 0.2465, 0.7494], ["O", 0.5658, 0.1045, 0.9336], ["O", 0.862, 0.6352, 0.6366], ["O", 0.7146, 0.8637, 0.9638], ["O", 0.685, 0.1504, 0.6818], ["O", 0.4884, 0.4628, 0.8005], ["O", 0.2808, 0.4649, 0.8272], ["Si", 0.6146, 0.2711, 0.9313], ["Al", 0.5792, 0.1654, 0.8055], ["Si", 0.9891, 0.9707, 0.7631], ["O", 0.1204, 0.9985, 0.7833], ["O", 0.6325, 0.5232, 0.75], ["O", 0.1978, 0.8851, 0.6345], ["O", 0.7044, 0.5728, 0.892], ["O", 0.8041, 0.8114, 0.916], ["O", 0.8539, 0.0425, 0.6811], ["Al", 0.9527, 0.0331, 0.8511], ["O", 0.9887, 0.9553, 0.9599], ["Al", 0.1478, 0.1245, 0.8918], ["O", 0.7503, 0.063, 0.9068], ["Si", 0.8811, 0.1948, 0.8912], ["Si", 0.6678, 0.7751, 0.8423], ["Al", 0.1578, 0.6531, 0.939], ["Si", 0.8225, 0.448, 0.7859], ["Si", 0.7191, 0.0416, 0.6961], ["O", 0.817, 0.6857, 0.9624], ["O", 0.2337, 0.5472, 0.9231], ["O", 0.2219, 0.4831, 0.6262], ["O", 0.207, 0.2681, 0.9173], ["Al", 0.9812, 0.542, 0.7213], ["O", 0.2996, 0.3307, 0.6772], ["O", 0.5803, 0.8793, 0.6878], ["O", 0.5275, 0.3752, 0.8603], ["Al", 0.4121, 0.6791, 0.9309], ["O", 0.9025, 0.8106, 0.7526], ["O", 0.1166, 0.5448, 0.7442], ["O", 0.2667, 0.9458, 0.7382], ["Al", 0.8534, 0.4946, 0.655], ["O", 0.3661, 0.5963, 0.7784], ["O", 0.6962, 0.3342, 0.9008], ["O", 0.5353, 0.7034, 0.822], ["O", 0.6157, 0.7637, 0.6335], ["Al", 0.5048, 0.7519, 0.659], ["O", 0.9137, 0.4104, 0.806]]}, "definitions": "The barrier for holes is the channel's valence edge less the insulator's, and that for electrons is the insulator's conduction edge less the channel's. By our own rule, the glass's valence edge passes over one filled level for every 20 anions, which in oxides usually puts it 0.2 to 0.7 eV under the highest, and with nitrogen can put it further. Its conduction edge passes over up to as many empty levels that are spread over fewer than ten atoms.", "run_times": ["r²SCAN and HSE06 on the channel's crystal (4 atoms): 11 s on 16 vCPUs (Intel Xeon).", "melt, quench and vibrations of the glass with PET-MAD, 6 runs (116 atoms): 2,317 to 2,415 s each on 4 vCPUs (AMD EPYC).", "r²SCAN relaxation of the glass in the DFT code, 6 runs (116 atoms): 118 to 211 s each on 16 vCPUs (AMD EPYC, Intel Xeon).", "levels of the glass in the DFT code, once with HSE06 and twice with dielectric-dependent PBE0, 6 runs (116 atoms): 167 to 314 s each on 16 vCPUs (AMD EPYC, Intel Xeon).", "melt and quench of the insulator on the channel with PET-MAD, 10 runs (304 atoms): 1,662 to 3,035 s each on 16 vCPUs (AMD EPYC).", "r²SCAN relaxation of the stack in the DFT code, 10 runs (394 atoms): 287 to 1,329 s each on 16 vCPUs (AMD EPYC, Intel Xeon)."]}